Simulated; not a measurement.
{"formula": "Ce2Cu2O2TeSe", "space_group": "P4mm", "property": "band gap", "method": {"name": "HSE06, without phonons or spin–orbit coupling", "program": "dft", "known_error": "We have no test on such magnets, and in our tests on 44 magnetic insulators of 3d metals HSE06 missed the measured gap by 0.7 eV on average."}, "notes": ["Spin–orbit coupling, which is left out, splits a partly filled f shell, and may change this gap markedly.", "The remaining notes are on the crystal's structure and ground state.", "r²SCAN leaves the 4f electron of trivalent Ce at the Fermi level, which can make an insulator a metal. A partly filled 4f shell has several states in r²SCAN, and a calculation can end in one that is up to 0.1 eV per atom above the lowest. r²SCAN binds monovalent Cu in oxides too weakly against divalent Cu and the metal, by about 0.1 eV for each Cu atom in our test against measurement. So it makes Cu₂O unstable against CuO and Cu, though the real one is stable.", "r²SCAN can choose the wrong magnetic order, or give one to a crystal that really has none."], "caution": "The crystal's structure or ground state is in some doubt; see the notes after the results.", "structure": {"cell": {"a": 4.074, "c": 9.087}, "sites": [["Ce", "1a", 0, 0, 0], ["Ce", "1b", 0.5, 0.5, 0.2633], ["Cu", "2c", 0.5, 0, 0.6589], ["O", "2c", 0.5, 0, 0.1326], ["Te", "1a", 0, 0, 0.4724], ["Se", "1b", 0.5, 0.5, 0.8188]], "relaxed_in": "r²SCAN", "starting_structure": "a calculated one from the Open Quantum Materials Database"}, "values": {"band_gap_eV": 2.23, "gap_type": "direct", "valence_top_at": "Γ", "conduction_bottom_at": "Γ", "least_direct_gap_eV": 2.23, "band_gap_with_spin_orbit_eV": null}, "ground_state": {"method": "r²SCAN", "program": "dft", "energy_above_hull_meV_per_atom": 33, "band_gap_eV": 0.31, "band_gap_with_spin_orbit_eV": 0.28, "magnetic_order": "ferromagnetic", "kind_of_order_is_decided_in_this_method": false}, "notes_on_the_results": {"notes": ["Both edges belong to the majority spin.", "HSE06 with spin–orbit coupling isn't set up here for magnets. The change that the coupling makes in r²SCAN would leave a gap of 2.20 eV, but what it does to this partly filled shell there needn't hold in HSE06.", "The remaining notes are on the crystal's structure and ground state.", "The magnetic order is undecided, since an order that lay near or below parallel spins in rougher runs has no final run on this structure.", "A distortion to a lower symmetry shifts atoms by up to 0.02 Å, which is averaged out in the structure that is given."]}, "run_times": {"this_property": ["HSE06 single point with band energies, with its SCF unconverged (8 atoms, 60 k-points, bands at 6 k-points, spin-polarised): 82 s on 16 vCPUs (Intel Xeon).", "HSE06 single point with band energies (8 atoms, 60 k-points, bands at 6 k-points, spin-polarised): 15 min on 16 vCPUs (Intel Xeon).", "Together these used 4.4 vCPU-hours."]}}